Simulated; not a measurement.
{"formula": "Ta3Au", "space_group": "Pm-3n", "property": "electron–phonon coupling and superconductivity", "method": {"name": "An attempt at harmonic phonons and their coupling to the electrons by linear response in r²SCAN, without spin–orbit coupling", "program": "dft", "known_error": "In our tests, several metals that have been made had an imaginary phonon in PBEsol, and of the 48 that didn't, three had one in r²SCAN."}, "notes": ["The run wasn't on the structure given, but on the one to which it relaxes again in r²SCAN without moments."], "caution": "The crystal's structure or ground state is in some doubt; see the notes after the results.", "values": {"electron_phonon_coupling_lambda": null, "superconducting_temperature_K": null}, "structure": {"cell": {"a": 5.21}, "sites": [["Ta", "6c", 0.25, 0, 0.5], ["Au", "2a", 0, 0, 0]], "relaxed_in": "r²SCAN", "starting_structure": "a measured one from the Crystallography Open Database"}, "ground_state": {"method": "r²SCAN", "program": "dft", "energy_above_hull_meV_per_atom": 55, "magnetic_order": "ferromagnetic", "kind_of_order_is_decided_in_this_method": false}, "notes_on_the_results": {"notes": ["No value is given. The ground state has moments, which a run in PBEsol didn't keep, and this calculation is of the crystal without them.", "In r²SCAN it has an imaginary harmonic phonon, of 4.8i meV at q = (0.5, 0, 0) in the reciprocal axes of the cell that is given. The crystal may distort, or be held by its atoms' own motion, or the functional may be wrong. A mode this small can also come from too few k-points. Over the two modes of that frequency, Ta has 66% of the atoms' mean square displacement and Au 34%. Of the mean square motion between Ta and its nearest neighbours (Ta), nearly all is across the bonds. There were 2 runs, in which the phonons' mesh, the k-points and the Fermi surface's mesh stood for supercells of the following widths. At 16, 31 and 83 Å, some phonons came out imaginary between the calculated wavevectors. At 18, 36 and 108 Å, a calculated phonon was imaginary, at 4.8i meV.", "The remaining notes are on the crystal's structure and ground state.", "The magnetic order is undecided, since the lowest states are too close to rank with confidence. DFT often gives a metal weak moments that the real one lacks, so this one's may not be real."]}, "run_times": {"this_property": ["r²SCAN single point, 2 runs (8 atoms): 5 s (54 k-points) and 6 s (686 k-points) on 4 vCPUs (AMD EPYC).", "r²SCAN relaxation (8 atoms, 256 k-points, 4 steps): 8 s on 4 vCPUs (AMD EPYC).", "r²SCAN DFPT electron–phonon coupling with its ground state, Boltzmann resistivity and Eliashberg equations, completed despite an imaginary phonon (8 atoms, 6×6×6 k-mesh, 3×3×3 q-mesh, 16×16×16 fine k- and q-mesh): 5.1 min on 60 vCPUs (Intel Xeon).", "r²SCAN DFPT electron–phonon coupling with its ground state, Boltzmann resistivity and Eliashberg equations, stopped early after an imaginary phonon (8 atoms, 256 k-points, 32-point q-mesh): 1.7 min on 60 vCPUs (Intel Xeon).", "Together these used 6.9 vCPU-hours."]}}